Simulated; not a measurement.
{"series": "Exchange of hydroxide, oxide or water for HF, to give Te(IV) with n × fluoride, at a net charge of 0", "what_changes": "the number of ligands, n", "about": "These values are gathered from the members' own records, and the series may have further members that aren't given here. A pair of members is compared in the methods that have both. The methods disagree on it if two put it in opposite orders, each by more than any stated margin, and it's otherwise too close to tell if one is within that margin. Signs are counted likewise. A percentage is null where the mean size is within the margin. Agreement between methods doesn't show that they're right.", "quantities": [{"quantity": "log₁₀ K of exchange, with 12 outer waters", "methods_and_checks": ["Single points in def2-TZVPD and SMD water, with any CCSD(T) in a local approximation (DLPNO) and near its basis limit, on B3LYP-D4's structures and vibrations of the lowest forms that a learned potential proposed, at 25 °C. Any CCSD(T) has ωB97M-V's outer waters. All methods share their arrangements, which scatter by about 6 kJ/mol a solute, so small differences between members may be chance. We found too few measured constants of this sort to check it. As a rough guide, this is the check of our binding constants. Against 553 binding constants that were measured, or follow from measured constants, ωB97M-V's values with 12 outer waters were 2.5 powers of ten off on average (50% of their mean size), with a mean error of +1.8."], "agreement": {"margin": 0.5, "all methods": {"on_each_pair's_order": {"agree": 5, "disagree": 0, "too_close_to_tell": 1}}, "PBE0-D3(BJ) against ωB97M-V": {"on_each_pair's_order": {"agree": 5, "disagree": 0, "too_close_to_tell": 1}, "mean_difference": -0.75, "mean_absolute_difference_as_percent_of_the_mean_size": 41.7}, "r²SCAN-D4 against ωB97M-V": {"on_each_pair's_order": {"agree": 5, "disagree": 0, "too_close_to_tell": 1}, "mean_difference": -0.875, "mean_absolute_difference_as_percent_of_the_mean_size": 48.6}}}, {"quantity": "log₁₀ K of exchange, with no outer waters", "methods_and_checks": ["Single points in def2-TZVPD and SMD water, with any CCSD(T) in a local approximation (DLPNO) and near its basis limit, on B3LYP-D4's structures and vibrations of the lowest forms that a learned potential proposed, at 25 °C. Each species' form was chosen by ωB97M-V, allowing for outer waters, and so needn't be its lowest without them, or in another method. We found too few measured constants of this sort to check it. As a rough guide, this is the check of our binding constants. Against 553 binding constants that were measured, or follow from measured constants, ωB97M-V's values with no outer waters were 9.3 powers of ten off on average (185% of their mean size), with a mean error of +9.3."], "agreement": {"margin": 0.5, "all methods": {"on_each_pair's_order": {"agree": 5, "disagree": 1}}, "PBE0-D3(BJ) against ωB97M-V": {"on_each_pair's_order": {"agree": 5, "disagree": 0, "too_close_to_tell": 1}, "mean_difference": -0.275, "mean_absolute_difference_as_percent_of_the_mean_size": 6.7}, "r²SCAN-D4 against ωB97M-V": {"on_each_pair's_order": {"agree": 5, "disagree": 0, "too_close_to_tell": 1}, "mean_difference": 0.675, "mean_absolute_difference_as_percent_of_the_mean_size": 18.9}, "LC-ωPBE-D3(BJ) against ωB97M-V": {"on_each_pair's_order": {"agree": 5, "disagree": 0, "too_close_to_tell": 1}, "mean_difference": 0.15, "mean_absolute_difference_as_percent_of_the_mean_size": 7.3}, "CCSD(T) against ωB97M-V": {"on_each_pair's_order": {"agree": 5, "disagree": 0, "too_close_to_tell": 1}, "mean_difference": -1.33, "mean_absolute_difference_as_percent_of_the_mean_size": 32.3}}}, {"quantity": "the product's shortest bond from the centre to that ligand, in Å", "methods_and_checks": ["B3LYP-D4 in C-PCM water, with no outer waters. Each species' form was chosen by ωB97M-V, allowing for outer waters, and so needn't be its lowest without them, or in another method."]}]}